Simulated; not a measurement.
{"formula": "Sr5Fe4WO15", "space_group": "C2/m", "property": "electric field gradients and quadrupole couplings", "method": {"name": "r²SCAN+U (U = 2.5 eV on Fe and 3 eV on W)", "program": "dft", "known_error": "In our tests on 74 crystals, none a known magnet or with a U, 83 quadrupole couplings lay typically 10% from the measured ones, but small ones can be far off, and in four salts with nearly degenerate d orbitals Fe's Mössbauer splittings were mostly 1.6 to 3 times too large."}, "notes": ["The gradients are for atoms at rest. Vzz is the tensor's principal value of largest size. A coupling is the size of eQVzz/h, for the isotope's tabulated quadrupole moment Q (Stone, IAEA, INDC(NDS)-0833, 2021). A site's number counts its element's sites in the structure's order.", "Spin–orbit coupling is left out, which can move the gradients at and beside W. In our tests it moved some heavy elements' by next to nothing, and Bi's in Bi₂Se₃ by over half.", "We haven't compared a gradient at W with measurement, so the known error doesn't cover it.", "The remaining notes are on the crystal's structure and ground state.", "In our tests on oxides, the gap in r²SCAN with a U missed measured ones by 0.5 eV on average, and was about as often too wide as too narrow.", "r²SCAN+U can choose the wrong magnetic order, or give one to a crystal that really has none."], "caution": "The crystal's structure or ground state is in some doubt; see the notes after the results.", "structure": {"cell": {"a": 16.584, "b": 5.522, "c": 6.779, "beta": 105.76}, "sites": [["Sr", "2a", 0, 0, 0], ["Sr", "4i", 0.2043, 0, 0.8066], ["Sr", "4i", 0.394, 0, 0.6033], ["Fe", "4i", 0.2032, 0, 0.2979], ["Fe", "4i", 0.3985, 0, 0.0904], ["W", "2c", 0, 0, 0.5], ["O", "2b", 0, 0.5, 0], ["O", "4f", 0.25, 0.25, 0.5], ["O", "4i", 0.0987, 0, 0.4082], ["O", "4i", 0.3039, 0, 0.1987], ["O", "8j", 0.0469, 0.2447, 0.6962], ["O", "8j", 0.1496, 0.2463, 0.1025]], "relaxed_in": "r²SCAN+U (U = 2.5 eV on Fe and 3 eV on W)", "starting_structure": "a guess, made by putting other elements into another crystal's structure, and relaxing or resizing it with learned potentials"}, "values": {"sites": {"Sr1": {"Vzz_1e21_V_per_m2": 2.63, "asymmetry": 0.01, "isotope": "87Sr", "quadrupole_coupling_size_MHz": 19.4, "highest_NQR_line_MHz": 3.23}, "Sr2": {"Vzz_1e21_V_per_m2": 1.53, "asymmetry": 0.22, "isotope": "87Sr", "quadrupole_coupling_size_MHz": 11.3, "highest_NQR_line_MHz": 1.87}, "Sr3": {"Vzz_1e21_V_per_m2": -2.16, "asymmetry": 0.06, "isotope": "87Sr", "quadrupole_coupling_size_MHz": 15.9, "highest_NQR_line_MHz": 2.65}, "Fe1": {"Vzz_1e21_V_per_m2": 4.05, "asymmetry": 0.11}, "Fe2": {"Vzz_1e21_V_per_m2": -4.46, "asymmetry": 0.01}, "W": {"Vzz_1e21_V_per_m2": -2.77, "asymmetry": 0.18}, "O1": {"Vzz_1e21_V_per_m2": 10.5, "asymmetry": 0.01, "Vzz_axis": "towards a neighbouring Fe", "isotope": "17O", "quadrupole_coupling_size_MHz": 6.51, "highest_NQR_line_MHz": 1.95}, "O2": {"Vzz_1e21_V_per_m2": 8.86, "asymmetry": 0.16, "Vzz_axis": "towards a neighbouring Fe", "isotope": "17O", "quadrupole_coupling_size_MHz": 5.49, "highest_NQR_line_MHz": 1.64}, "O3": {"Vzz_1e21_V_per_m2": 3.53, "asymmetry": 0.02, "Vzz_axis": "along its bonds to Fe and W", "isotope": "17O", "quadrupole_coupling_size_MHz": 2.19, "highest_NQR_line_MHz": 0.656}, "O4": {"Vzz_1e21_V_per_m2": 14.2, "asymmetry": 0.01, "Vzz_axis": "towards a neighbouring Fe", "isotope": "17O", "quadrupole_coupling_size_MHz": 8.76, "highest_NQR_line_MHz": 2.63}, "O5": {"Vzz_1e21_V_per_m2": 3.58, "asymmetry": 0.01, "Vzz_axis": "along its bonds to Fe and W", "isotope": "17O", "quadrupole_coupling_size_MHz": 2.22, "highest_NQR_line_MHz": 0.665}, "O6": {"Vzz_1e21_V_per_m2": 12.2, "asymmetry": 0.06, "Vzz_axis": "towards a neighbouring Fe", "isotope": "17O", "quadrupole_coupling_size_MHz": 7.52, "highest_NQR_line_MHz": 2.26}}}, "ground_state": {"method": "r²SCAN+U", "program": "dft", "energy_above_hull_meV_per_atom": 5, "magnetic_order": "ferrimagnetic", "kind_of_order_is_decided_in_this_method": false}, "notes_on_the_results": {"notes": ["By Löwdin's projections, O1's p orbital along the axis of Vzz holds 1.53 electrons, and the two across it 1.76 each on average; O4's p orbital along the axis of Vzz holds 1.45 electrons, and the two across it 1.77 each on average; O6's p orbital along the axis of Vzz holds 1.49 electrons, and the two across it 1.76 each on average. These counts move charge from anions to cations, so they compare only between sites with like neighbours, and to about 0.03 electron. In our tests such counts followed large changes of a gradient, but not always those of about 10%.", "The gradients are those of the magnetic state, whose order, uneven filling of the orbitals or slight distortion can give a site a gradient or an asymmetry that the structure's symmetry forbids. Where it makes a site's atoms differ, the largest is given. Vzz runs from +2.83 to +3.53 at O3, from +6.3 to +14.2 at O4, from +7.3 to +12.2 at O6, from +1.24 to +1.53 at Sr2, from −2.16 to +0.57 at Sr3, from +0.65 to +4.05 at Fe1 and from −4.46 to +2.35 at Fe2. An NQR line leaves out the hyperfine field of that order, which would split it.", "The remaining notes are on the crystal's structure and ground state.", "The magnetic order is undecided, since the lowest states are too close to rank with confidence.", "In its magnetic order, a distortion shifts atoms by up to 0.08 Å, which is averaged out in the structure that is given.", "The electrons with a U may settle in several states, and this is the lowest that a search found in this cell."]}, "run_times": {"this_property": ["r²SCAN+U single point with electric field gradients (25 atoms, 147 k-points, spin-polarised): 61 s on 16 vCPUs (AMD EPYC).", "r²SCAN+U single point (25 atoms, 147 k-points, spin-polarised): 93 s on 16 vCPUs (AMD EPYC).", "Together these used 41 vCPU-minutes."]}}